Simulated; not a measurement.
{"formula": "Rb2TeCl6", "space_group": "Fm-3m", "property": "dielectric response", "method": {"name": "r²SCAN perturbation theory for the field, and r²SCAN+rVV10 finite displacements for the vibrations, at 0 K", "program": "dft", "known_error": "In our tests against measurements, in r²SCAN, electronic permittivities of main-group and closed-shell compounds were typically 4% too high (65 crystals), and static ones under 20 were 4% off (85, mostly measured at room temperature)."}, "notes": ["The indices and the reflectance, at normal incidence, hold well below the gap and above the vibrations, and the polarisability is by Clausius and Mossotti's relation.", "Tensors have x along a and y in the plane of a and b, and a Born tensor is that of the atom at its site's listed position, with a row for each direction of the field.", "The listed frequencies are harmonic, at Γ and transverse, with each degenerate set given once. Stability away from Γ wasn't calculated.", "The values leave out spin–orbit coupling.", "The remaining notes are on the crystal's structure and ground state.", "The gap of a halide in r²SCAN+rVV10 is typically 25 to 35% too narrow, by our tests.", "With spin–orbit coupling a gap in r²SCAN+rVV10 is usually too narrow, so it needn't be nearer the real one than the gap without."], "caution": "Some of these results are doubtful; see the notes after them.", "structure": {"cell": {"a": 10.145}, "sites": [["Rb", "8c", 0.25, 0.25, 0.25], ["Te", "4a", 0, 0, 0], ["Cl", "24e", 0.2507, 0, 0]], "relaxed_in": "r²SCAN+rVV10", "starting_structure": "a measured one from the Crystallography Open Database"}, "values": {"static_permittivity": 7.49, "electronic_permittivity": 3.32, "ionic_permittivity": 4.17, "refractive_index": 1.82, "principal_refractive_indices": [1.821, 1.821, 1.821], "birefringence": 0.0, "reflectance_below_the_gap": 0.085, "electronic_polarisability_Å3_per_formula_unit": 27.2, "static_permittivity_tensor": [[7.49, 0, 0], [0, 7.49, 0], [0, 0, 7.49]], "electronic_permittivity_tensor": [[3.32, 0, 0], [0, 3.32, 0], [0, 0, 3.32]], "born_charges_e": [{"site": "Rb", "mean": 1.25}, {"site": "Te", "mean": 4.44}, {"site": "Cl", "mean": -1.16, "tensor": [[-2.37, 0, 0], [0, -0.55, 0], [0, 0, -0.55]]}], "infrared_active_frequencies_cm-1": [61, 126, 251], "permittivity_that_each_adds": [2.65, 0.07, 1.45], "other_optical_frequencies_cm-1": [19, 55, 96, 141, 245, 297], "highest_polar_longitudinal_frequency_cm-1": 302}, "measured": ["The measured highest Raman-active phonon that isn't an LO mode is 300 cm⁻¹, by Raman scattering (Abriel and Ehrhardt, Zeitschrift für Naturforschung B, 1988).", "The measured refractive index is 1.867, on a powder (Swanson et al., NBS Circular 539, 1959).", "A measured frequency includes anharmonicity, which a harmonic one leaves out, and a mode that the measurement doesn't see can lie higher.", "An index that is measured with visible or near-infrared light lies above its long-wavelength limit, and the more so the nearer the light is to the gap.", "Measured: refractive index 1.867 (K2PtCl6 type, at 589 nm)."], "ground_state": {"method": "r²SCAN+rVV10", "program": "dft", "energy_above_hull_meV_per_atom": 0, "magnetic_order": "none"}, "notes_on_the_results": {"notes": ["Of the 4.17 that the ions add to the mean permittivity, 2.65 comes from the vibration at 61 cm⁻¹ (kinetic energy 66% Rb, 19% Cl and 15% Te) and 1.45 from that at 251 cm⁻¹ (58% Cl and 42% Te). The polar vibrations' mean frequency, weighted by what each adds and taken over inverse squares, is 75 cm⁻¹.", "The lowest optical vibration's kinetic energy is 100% Cl, and the highest one's 100% Cl.", "The lowest frequency is too near zero to tell whether the crystal would distort, since for such a vibration a real one under 20 cm⁻¹ can't be told from an imaginary one.", "The structure's symmetry forbids piezoelectricity.", "The remaining notes are on the crystal's structure and ground state.", "Only estimates put some other structures of this formula higher, so one may still be lower. They rest on stored DFT results in the DFT code's r²SCAN, shifted by a fit to the scale of the DFT code's r²SCAN+rVV10. Only the shift depends on structures that a learned potential relaxed."]}, "run_times": {"this_property": ["r²SCAN+rVV10 finite-difference Γ-point phonons with their ground state (9 atoms, 4×4×4 k-mesh): 19 s on 16 vCPUs (AMD EPYC).", "r²SCAN DFPT permittivity and Born charges with their ground state (9 atoms, 4×4×4 k-mesh, further k-points of its own for the field's response): 20 s on 4 vCPUs (AMD EPYC).", "Together these used 6.4 vCPU-minutes."]}}